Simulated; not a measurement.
{"formula": "Ba3Al4O9", "space_group": "P-1", "property": "point defect", "of": {"defect": "C on O's site", "site": ["O", "2i", 0.2317, 0.382, 0.7913]}, "method": {"name": "r²SCAN supercell at one k-point, searched from several starting structures in PBEsol, corrected for its size, and set against HSE06's band edges", "program": "VASP 6.6.1, with our DFT code for the band edges and the permittivity, and pydefect 0.10.1 for the correction", "known_error": "Twenty-four acceptors' levels were 0.26 eV from measured ones on average, and mostly too deep; formation energies were 0.5 eV off for Schottky and Frenkel pairs, nearly all in halides, and a like calculation of neutral oxygen vacancies was 0.8 eV off."}, "notes": ["The remaining notes are on the crystal's structure and ground state.", "The gap in r²SCAN is typically 20 to 30% too narrow, by our tests."], "caution": "Some of these results are doubtful; see the notes after them.", "structure": {"cell": {"a": 6.934, "b": 8.154, "c": 9.764, "alpha": 85.05, "beta": 73.61, "gamma": 73.7}, "sites": [["Ba", "2i", 0.0485, 0.0545, 0.1945], ["Ba", "2i", 0.1764, 0.5607, 0.1523], ["Ba", "2i", 0.3032, 0.2176, 0.4627], ["Al", "2i", 0.2607, 0.7221, 0.433], ["Al", "2i", 0.3338, 0.5581, 0.7323], ["Al", "2i", 0.414, 0.1848, 0.8057], ["Al", "2i", 0.4339, 0.8225, 0.9112], ["O", "2i", 0.0386, 0.7902, 0.371], ["O", "2i", 0.2044, 0.6995, 0.6196], ["O", "2i", 0.2317, 0.382, 0.7913], ["O", "2i", 0.2809, 0.0292, 0.8796], ["O", "2i", 0.2953, 0.6813, 0.8825], ["O", "2i", 0.3101, 0.2308, 0.1939], ["O", "2i", 0.3985, 0.5183, 0.3546], ["O", "2i", 0.4162, 0.7982, 0.0947], ["O", "2i", 0.4236, 0.8656, 0.3731]], "relaxed_in": "r²SCAN", "starting_structure": "a guess, made by putting other elements into another crystal's structure, and relaxing or resizing it with learned potentials"}, "values": {"stable_charges": null, "transition_levels": null, "formation_energy_with_fermi_level_at_valence_band_top_eV": null, "formation_energy_with_fermi_level_in_mid_gap_eV": null}, "ground_state": {"method": "r²SCAN", "program": "our DFT code", "energy_above_hull_meV_per_atom": 0, "magnetic_order": "none"}, "notes_on_the_results": {"notes": ["Charges from +4 to −2 were calculated, in a supercell of 96 atoms whose images lie 12.1 Å apart. There, at one mean-value k-point, away from Γ, VASP relaxed 25 defect structures with PBEsol, and then, with r²SCAN, the best at each charge that the defect held. A relaxation stops, often at its first step in the second functional, once it is predicted to gain under 4 meV more in the first or 8 meV in the second, and that gain is counted. One that runs out of steps may have up to 50 meV left. The size correction (after Kumagai and Oba) uses a static permittivity of 8.7 to 10.1 by axis. Of three sites it is on the one that is lowest at a charge of −2, by 0.33 and 0.56 eV in PBEsol. Its other charges were started only there, and on another site its levels may differ. Of the nine sites that O has, only three were calculated.", "The band edges are HSE06's, by our DFT code, 5.4 eV apart. Aligned by the mean electrostatic potential, HSE06's valence-band top lies 0.78 eV below r²SCAN's, and its conduction-band bottom 0.24 eV above r²SCAN's, whose gap is 4.40 eV with the supercell's settings. Unless it is said below, a deep level stays put while those edges move, so its depth changes by that edge's shift.", "The defect's levels aren't settled, since at a charge of +4 a run didn't finish or didn't settle.", "The study goes on without counting those runs of the defect, so none of the numbers below is settled. As the Fermi level rises through the gap, the defect's charge goes from +4 to +3, then +2, then +1, then 0, then −1, then −2. (+4/+3) lies 0.88 eV above the valence-band top and 4.54 eV below the conduction-band bottom. (+3/+2) lies 1.71 eV above the valence-band top and 3.71 eV below the conduction-band bottom. (+2/+1) lies 1.89 eV above the valence-band top and 3.53 eV below the conduction-band bottom. (+1/0) lies 2.20 eV above the valence-band top and 3.22 eV below the conduction-band bottom. (0/−1) lies 3.56 eV above the valence-band top and 1.86 eV below the conduction-band bottom. (−1/−2) lies 4.73 eV above the valence-band top and 0.69 eV below the conduction-band bottom.", "At a charge of −2, it has 2 Al at 1.89 Å and 1 Ba at 2.55 Å, where O had 2 Al at 1.76 Å and 1 Ba at 2.64 Å, and lies 0.4 Å off the site. At a charge of −1, with one unpaired electron and 71% of the atoms' spin on one C, it has 2 Al at 1.92 Å and 1 Ba at 2.60 Å, where O had 2 Al at 1.76 Å and 1 Ba at 2.64 Å, and lies 0.4 Å off the site. At a charge of 0, with two unpaired electrons and 77% of the atoms' spin on one C, it has 2 Al at 1.95 Å and 1 Ba at 2.75 Å, where O had 2 Al at 1.76 Å and 1 Ba at 2.64 Å. At a charge of +1, with one unpaired electron and 72% of the atoms' spin on one C, it has 1 O at 1.54 Å, where O had 2 Al at 1.76 Å and 1 Ba at 2.64 Å (of which 1 Ba is now 3.03 Å away and 2 Al are now 1.98 Å away), and lies 0.7 Å off the site, and one O atom has moved 1.2 Å towards the defect's site. At a charge of +2, it has 1 O at 1.34 Å and 1 Al at 1.95 Å, where O had 2 Al at 1.76 Å and 1 Ba at 2.64 Å (of which 1 Ba is now 3.55 Å away and 1 Al is now 2.06 Å away), and lies 1.0 Å off the site, and one O atom has moved 1.2 Å towards the defect's site.", "Formation energy, not settled: 3.50 eV with the Fermi level in mid-gap (−3.17 eV at the valence-band top and 0.95 eV at the conduction-band bottom), under the conditions of growth that favour the defect most, with chemical potentials, counted from the elements at 0 K, of −0.13 eV for C and −5.59 eV for O, in equilibrium with solid BaAl₂O₄ from the Materials Project, solid Ba₇Al₁₀ from the Materials Project and solid BaC₆ from the Materials Project. Where the energy is below zero, the defect would form until it had moved the Fermi level.", "At a charge of +1 the defect can capture an electron from the conduction-band bottom, which frees 3.22 eV. Its luminescence isn't settled, since with the atoms held the charge of 0 didn't stay on the defect, so these numbers are only for information. The atoms then move, by 10.3 amu^½ Å in mass-weighted distance, and give 3.33 eV to phonons, which is more than that, so it gives off no light. Of that relaxation, 0.29 eV is the correction for the cell's size, mostly for the ions' polarisation beyond it. The motion and its forces are only those within the cell. By the forces that set off that motion, the phonons' mean energy is 7 meV, and so the Huang–Rhys factor is 467. The two states' parabolas cross 0.00 eV up, which is the classical barrier to capture without light. Any error in HSE06's gap passes into these energies.", "At a charge of +4 at least one starting structure didn't settle, or rearranged the whole cell, and is left out.", "No charge more positive than +4 was calculated, though it may reach one, so a level may be missing, and the formation energy too high. Each charge's spin was chosen at a k-point that splits degenerate levels, and in PBEsol unless another came close there, so a higher one may be the true one. Only the nearest neighbours are listed, so longer bonds may be left out."]}, "run_times": {"this_property": ["Our DFT code, r²SCAN single point (32 atoms, 24 k-points): 9 s on 16 vCPUs (AMD EPYC).", "Our DFT code, HSE06 single point with band energies (32 atoms, 12 k-points, bands at 1 k-point): 2.8 min on 16 vCPUs (AMD EPYC).", "Our DFT code, r²SCAN single point with band energies (32 atoms, 48 k-points, bands at 4 k-points): 15 s on 16 vCPUs (AMD EPYC).", "Our DFT code, r²SCAN DFPT Γ-point phonons, permittivity and Born charges with their ground state (32 atoms, 24 k-points, further k-points of its own for the field's response): 89 s on 16 vCPUs (AMD EPYC).", "pydefect, finite-size charge corrections, 25 runs: 2 to 3 s each on 4 vCPUs (AMD EPYC), summing to 61 s.", "Its runs, timed or not, include those on the perfect crystal, and any on an element, but not those behind its hull of competing phases."]}}